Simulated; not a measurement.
{"formula": "Sc3PdCu2In3", "space_group": "P-62m", "property": "orbital make-up of the electronic states", "method": {"name": "r²SCAN, with Löwdin's projections of the states", "program": "our DFT code", "known_error": "In our tests on 61 crystals, our DFT code and VASP agreed within 0.05 eV on a centre and 1 point on a share nine times in ten, but another choice of orbitals often changes a share by 10 to 60% of itself, and typically moves a centre by 0.1 eV, or by 0.3 for an early metal's d and 0.7 for a metal's p."}, "notes": ["Our DFT code projects the states on free atoms' orbitals, made orthogonal by Löwdin's method, and our own script averages over energy, so counts and shares are approximate.", "A shell's centre is the mean energy of the middle 80% of its filled states, over all its element's atoms, and its marks are the means around their 10% and 90% points. Its count includes its share of the bonds, so a formally empty shell has one too.", "Energies are from the Fermi level, and states are counted down to −12 eV, or −17 for Sc 3d, In 5s and In 5p. A shell may have gaps between its marks, so its centre is a mean and needn't be a level. Weight in a distant band can pull a mark far out, and the centre too.", "Densities of states are of both spins, and are converged to about 5%, except beside narrow peaks and in dips. Those at the Fermi level are averaged over about 0.1 eV, so beside a steep edge they take in its tail.", "The rest of the states lies in shells that aren't named, such as most elements' outer s, or in no orbital, as between the atoms. Most metals' empty p shells aren't projected on, so their neighbours' counts and shares take in part of that weight.", "The d shell of Sc is wide enough to take in part of the neighbours' states, so its weight in the filled states and at the Fermi level can be too high.", "These states are calculated without spin–orbit coupling, which would split In 5p."], "values": {"filled_shells": {"Sc 3d": {"electrons_per_atom": 1.8, "centre_eV": -1.75, "lower_mark_eV": -4.9, "upper_mark_eV": -0.2}, "Pd 4d": {"electrons_per_atom": 9.3, "centre_eV": -3.53, "lower_mark_eV": -4.7, "upper_mark_eV": -2.3}, "Cu 3d": {"electrons_per_atom": 9.7, "centre_eV": -3.27, "lower_mark_eV": -3.7, "upper_mark_eV": -2.8}, "In 5s": {"electrons_per_atom": 1.2, "centre_eV": -6.04, "lower_mark_eV": -8.0, "upper_mark_eV": -2.1}, "In 5p": {"electrons_per_atom": 2.6, "centre_eV": -2.57, "lower_mark_eV": -5.7, "upper_mark_eV": -0.5}}, "states_at_the_fermi_level_per_eV_per_atom": 0.49, "mean_states_per_eV_per_atom_in_ranges_from_the_fermi_level": {"−1.5 to 0 eV": 0.57, "−0.3 to 0 eV": 0.57, "0 to 0.3 eV": 0.4, "0 to 1.5 eV": 0.64}, "shares_at_the_fermi_level_percent": {"Sc 3d": 56, "In 5p": 22, "Cu 3d": 4, "Pd 4d": 3, "In 5s": 2, "the rest": 14}, "states_at_the_fermi_level_per_eV_per_atom_of_its_element": {"Sc 3d": 0.82, "Pd 4d": 0.13, "Cu 3d": 0.081, "In 5s": 0.023, "In 5p": 0.32}}, "structure": {"cell": {"a": 7.456, "c": 3.522}, "sites": [["Sc", "3f", 0.3971, 0, 0], ["Pd", "1a", 0, 0, 0], ["Cu", "2d", "1/3", "2/3", 0.5], ["In", "3g", 0.7216, 0, 0.5]], "relaxed_in": "r²SCAN", "starting_structure": "a calculated one from the Open Quantum Materials Database"}, "ground_state": {"method": "r²SCAN", "program": "our DFT code", "energy_above_hull_meV_per_atom": 26, "magnetic_order": "none"}, "notes_on_the_results": {"notes": ["Within 1.5 eV of the Fermi level the density of states, per eV and atom and averaged over about 0.1 eV, is highest (1.17) at +1.45 eV. Within 1.5 eV of the Fermi level it is lowest (0.35) at +0.75 eV."]}, "run_times": {"this_property": ["Our DFT code, r²SCAN single point with density of states (9 atoms, 360 k-points, 1,900-point k-mesh for the density of states): 25 s on 16 vCPUs (AMD EPYC)."]}}